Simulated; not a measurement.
{"formula": "HgZn3Se4", "space_group": "Pmn2_1", "property": "second-order optical susceptibility", "method": {"name": "r²SCAN perturbation theory to third order, for the electrons at low frequency with the ions held, on the structure from r²SCAN+rVV10", "program": "The DFT code, with our own scripts for the figures over directions", "known_error": "In our tests on CdTe, ZnGeP₂, GaAs and ZnO, whose gaps in r²SCAN are under 1.5 eV, the largest entries were 1.2, 1.2, 1.35 and 3.2 times those measured with infrared light (ZnO's by Zu et al., arXiv:2304.14532), and a smaller entry was far rougher."}, "notes": ["The response has local fields but no excitons, and keeps r²SCAN's own gap, which is about 1.2 eV on its k-mesh, though a mesh can miss the band edges.", "d is half of χ⁽²⁾, in Voigt's notation with x, y and z along a, b and c. Symmetry, and Kleinman's at low frequency, gives the entries that aren't listed, and all change sign in the inverted crystal.", "A powder's d is Kurtz and Perry's root mean square over orientations, which ignores phase matching. The largest d is a size, without its sign.", "The tests that give the known error had no compound of Hg.", "The values leave out spin–orbit coupling.", "The remaining notes are on the crystal's structure and ground state.", "Without spin–orbit coupling, a narrow gap in r²SCAN+rVV10 of a compound of Sb, Te, Hg or Tl can be too wide as well as too narrow."], "structure": {"cell": {"a": 8.127, "b": 7.031, "c": 6.69}, "sites": [["Hg", "2a", 0, 0.1651, 0], ["Zn", "2a", 0, 0.8261, 0.4948], ["Zn", "4b", 0.2495, 0.3357, 0.4927], ["Se", "2a", 0, 0.161, 0.3953], ["Se", "2a", 0, 0.8109, 0.86], ["Se", "4b", 0.2364, 0.6579, 0.3583]], "relaxed_in": "r²SCAN+rVV10", "starting_structure": "a calculated one from the Alexandria database"}, "values": {"powder_d_pm_per_V": 22.5, "largest_d_with_pump_and_harmonic_polarised_alike_pm_per_V": 45.0, "light_polarised_for_that_d": "along c", "d_pm_per_V": {"d33": 45.0, "d31": -20.3, "d32": -18.0}, "refractive_indices_for_light_polarised": {"along a": 2.676, "along b": 2.658, "along c": 2.698}, "miller_ratio_pm_per_V": 0.096}, "ground_state": {"method": "r²SCAN+rVV10", "program": "dft", "energy_above_hull_meV_per_atom": 15, "magnetic_order": "none"}, "notes_on_the_results": {"notes": ["Miller's ratio is the powder's d over the cube of the mean linear susceptibility. The run bounds its own numerical error at 0.01 pm/V in an entry of d."]}, "run_times": {"this_property": ["r²SCAN DFPT Raman tensors and χ⁽²⁾ with their ground state (16 atoms, 48 k-points, 448-point k-mesh for the density and further k-points of its own for the field's response): 16 min on 16 vCPUs (AMD EPYC)."]}}